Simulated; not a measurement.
{"formula": "CaAl2Si2O8", "space_group": "P-1", "property": "point defect", "of": {"defect": "La on Ca's site", "site": ["Ca", "2i", 0.1892, 0.0816, 0.0767]}, "method": {"name": "HSE06 supercell at one k-point, with the atoms held where r²SCAN left them after a search in PBEsol, and corrected for its size", "program": "VASP 6.6.1, with our DFT code for the band gap and the permittivities, and pydefect 0.10.1 for the correction"}, "notes": ["Only the nearest neighbours are listed, so longer bonds may be left out.", "The remaining notes are on the crystal's structure and ground state.", "The gap in r²SCAN is typically 20 to 30% too narrow, by our tests."], "caution": "Some of these results are doubtful; see the notes after them.", "structure": {"cell": {"a": 8.149, "b": 8.765, "c": 9.474, "alpha": 89.68, "beta": 82.3, "gamma": 84.89}, "sites": [["Ca", "2i", 0.1892, 0.0816, 0.0767], ["Ca", "2i", 0.2677, 0.4224, 0.5], ["Al", "2i", 0.0238, 0.7778, 0.555], ["Al", "2i", 0.1114, 0.7278, 0.0475], ["Al", "2i", 0.3802, 0.4324, 0.8101], ["Al", "2i", 0.4997, 0.0598, 0.3112], ["Si", "2i", 0.0016, 0.4458, 0.2061], ["Si", "2i", 0.1064, 0.07, 0.706], ["Si", "2i", 0.4044, 0.7607, 0.4459], ["Si", "2i", 0.4762, 0.7462, 0.9544], ["O", "2i", 0.0066, 0.0651, 0.331], ["O", "2i", 0.0088, 0.7002, 0.8982], ["O", "2i", 0.026, 0.12, 0.8703], ["O", "2i", 0.0664, 0.3778, 0.3531], ["O", "2i", 0.089, 0.2071, 0.5901], ["O", "2i", 0.1337, 0.5592, 0.1377], ["O", "2i", 0.1828, 0.4658, 0.7539], ["O", "2i", 0.2282, 0.6983, 0.5108], ["O", "2i", 0.2924, 0.8255, 0.0217], ["O", "2i", 0.295, 0.0102, 0.7122], ["O", "2i", 0.3725, 0.9148, 0.3596], ["O", "2i", 0.3955, 0.2802, 0.9289], ["O", "2i", 0.4329, 0.1314, 0.1536], ["O", "2i", 0.4455, 0.5958, 0.8723], ["O", "2i", 0.4748, 0.2154, 0.4325], ["O", "2i", 0.4974, 0.3887, 0.6414]], "relaxed_in": "r²SCAN", "starting_structure": "a calculated one from the Materials Project"}, "values": {"host_band_gap_eV": 6.72, "stable_charges": null, "transition_levels": [{"charges": "+1/0", "above_valence_band_eV": null, "below_conduction_band_eV": null}]}, "ground_state": {"method": "r²SCAN", "program": "our DFT code", "energy_above_hull_meV_per_atom": 4, "magnetic_order": "none"}, "notes_on_the_results": {"notes": ["Charges from +1 to −1 were calculated, in a supercell of 104 atoms whose images lie 11.4 Å apart. There, at one mean-value k-point, away from Γ, VASP relaxed 13 defect structures with PBEsol, and then, with r²SCAN, the best at each charge that the defect held. A relaxation stops, often at its first step in the second functional, once it is predicted to gain under 4 meV more in the first or 8 meV in the second, and that gain is counted. One that runs out of steps may have up to 50 meV left. The size correction (after Kumagai and Oba) uses a static permittivity of 5.5 to 10.2 by axis. Of two sites it is on the one that is lowest at a charge of +1, by 0.07 eV in PBEsol. Its other charges were started only there, and on another site its levels may differ.", "VASP then ran HSE06 on two of the defect's structures and on the perfect cell, with the atoms held. Those are the states that were stable in r²SCAN or might become so, with any other spin that lay lowest in PBEsol but that neither of the two could hold, and the hybrid hasn't tested any other charge. The valence-band top is the perfect cell's highest level, moved by r²SCAN's step from its k-point to the true top, and the gap of 6.7 eV is HSE06's by our DFT code.", "The study in r²SCAN has these doubts. At a charge of 0 the electron settles on La, whose empty 4f levels r²SCAN puts too low, so that charge's energy and levels aren't settled. The hybrid ran only on its structures, so a level beside a charge of 0 isn't settled here either.", "As the Fermi level rises through the gap, the defect's charge seems to go from +1 to 0. (+1/0) isn't settled: at a charge of 0, the study in r²SCAN, with self-interaction taken out, traps its electron, and the hybrid binds it less than that study does, and by under 0.6 eV if at all, on a structure from that study. It isn't known whether the defect can turn negative.", "Counting from the valence-band top, the study from r²SCAN's energies, in the same gap, has (+1/0) at 4.56 eV. That study's energy at a charge of 0 isn't plain r²SCAN's, whose self-interaction tends to spread a carrier. The trapped electron's energy is taken from its orbital, as calculated in the same structure without that carrier. Not all of that study's levels are settled.", "At a charge of +1, it has 7 O at 2.33 to 2.67 Å, where Ca had 7 O at 2.28 to 2.77 Å.", "With self-interaction taken out, the study in r²SCAN traps an electron 2.17 eV from the conduction-band bottom, at a charge of 0. Methods can differ by half an eV or more on such a carrier, even on one structure.", "Where La has a partly filled d or f shell, its levels are less sure, since its structures and spins come from semilocal functionals, and a hybrid too can misplace such a shell. At a charge of −1 the extra electrons spread widely from each of the search's usual starting structures that settled in PBEsol, whose conduction band lies too low. So four distorted starting structures were relaxed again at a k-point where that band lies 0.65 eV higher. The lowest structure that kept those electrons localised was relaxed in r²SCAN at the usual k-point, and kept them there too.", "These further numbers aren't settled. A state at a charge of 0 isn't counted, since a carrier is bound less than in r²SCAN with its self-interaction taken out. If it is counted, then by HSE06's own states, at +1 and 0, (+1/0) lies 0.03 eV below the conduction-band bottom.", "No starting structure put a second electron into the first one's distortion, so a state with two may lie lower than any here, which would deepen its level or add one.", "HSE06 often makes so wide a gap too narrow, by a few tenths of an eV or, in the widest, by over 2 eV, so levels may lie further from one edge or both than is given, and one just inside the true gap may be missed.", "Another form of this crystal is 4 meV per atom lower, so this one may be unstable to a distortion that this supercell can't hold."], "on_the_method": {"known_error": "Twenty donors' levels were 0.13 eV from measured ones on average, but the eight deeper than 0.1 eV were 0.3 off and the worst 1.2."}}, "run_times": {"this_property": ["Our DFT code, r²SCAN single point (52 atoms, 16 k-points): 9 s on 16 vCPUs (AMD EPYC).", "Our DFT code, HSE06 single point (52 atoms, 12 k-points): 2.5 min on 32 vCPUs (AMD EPYC).", "Our DFT code, r²SCAN single point with band energies (52 atoms, 36 k-points, bands at 4 k-points): 17 s on 16 vCPUs (AMD EPYC).", "Our DFT code, r²SCAN DFPT Γ-point phonons, permittivity and Born charges with their ground state (52 atoms, 16 k-points, further k-points of its own for the field's response): 9 s on one H100 GPU.", "pydefect, finite-size charge corrections, 19 runs: 2 to 4 s each on 4 vCPUs, summing to 50 s.", "Its runs, timed or not, include those on the perfect crystal, and the semilocal search for the defect's structures."]}}